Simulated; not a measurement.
{"formula": "BaSn2O2(OH)2", "space_group": "P2_1/m", "property": "electronic permittivity and Born charges", "method": {"name": "HSE06 perturbation theory, with the ions held, on the structure from r²SCAN+rVV10", "program": "dft", "known_error": "In our tests of HSE06 on 19 crystals without moments, the electronic permittivity was typically 2% from the measured one, and at worst 35% too low, but no tested crystal was molecular or hydrogen-bonded."}, "notes": ["The indices and the reflectance, at normal incidence, hold well below the gap and above the vibrations, and the polarisability is by Clausius and Mossotti's relation. A single permittivity is a mean over directions, and the single index and the reflectance follow from the mean electronic permittivity. The principal indices are listed lowest first, and the birefringence is their spread.", "Tensors have x along a and y in the plane of a and b, and a Born tensor is that of the atom at its site's listed position, with a row for each direction of the field. An element's sites are numbered in the structure's order.", "The structure's stability wasn't tested in HSE06.", "The values leave out spin–orbit coupling.", "The remaining notes are on the crystal's structure and ground state.", "The gap in r²SCAN+rVV10 is typically 20 to 30% too narrow, by our tests."], "values": {"electronic_permittivity": 4.2, "refractive_index": 2.05, "principal_refractive_indices": [1.903, 2.081, 2.157], "birefringence": 0.254, "reflectance_below_the_gap": 0.118, "electronic_polarisability_Å3_per_formula_unit": 18.1, "electronic_permittivity_tensor": [[4.33, 0, 0.02], [0, 4.65, 0], [0.02, 0, 3.62]], "born_charges_e": [{"site": "Ba", "mean": 2.7, "tensor": [[2.64, 0, -0.09], [0, 2.44, 0], [-0.15, 0, 3.03]]}, {"site": "Sn1", "mean": 2.31, "tensor": [[2.22, 0, -0.39], [0, 2.78, 0], [0.05, 0, 1.92]]}, {"site": "Sn2", "mean": 2.29, "tensor": [[2.2, 0, 0.68], [0, 2.55, 0], [0.04, 0, 2.13]]}, {"site": "O1", "mean": -1.78, "tensor": [[-1.99, 0, 0.61], [0, -1.02, 0], [0.31, 0, -2.33]]}, {"site": "O2", "mean": -1.73, "tensor": [[-1.84, 0, -0.78], [0, -1.33, 0], [-0.56, 0, -2.02]]}, {"site": "O3", "mean": -2.41, "tensor": [[-1.98, -0.8, -0.08], [-1.05, -3.06, 0.06], [-0.03, -0.03, -2.21]]}, {"site": "H1", "mean": 0.65, "tensor": [[0.27, 0, 0.39], [0, 0.4, 0], [0.47, 0, 1.28]]}, {"site": "H2", "mean": 0.39, "tensor": [[0.45, 0, -0.26], [0, 0.29, 0], [-0.11, 0, 0.42]]}]}, "structure": {"cell": {"a": 7.181, "b": 5.731, "c": 7.514, "beta": 108.46}, "sites": [["Ba", "2e", 0.191, 0.25, 0.4351], ["Sn", "2e", 0.0873, 0.25, 0.8927], ["Sn", "2e", 0.6475, 0.25, 0.1425], ["O", "2e", 0.5289, 0.25, 0.3593], ["O", "2e", 0.7942, 0.25, 0.7081], ["O", "4f", 0.1466, 0.5013, 0.7247], ["H", "2e", 0.6348, 0.25, 0.4805], ["H", "2e", 0.7042, 0.25, 0.7808]], "relaxed_in": "r²SCAN+rVV10", "starting_structure": "a measured one from the Crystallography Open Database"}, "ground_state": {"method": "r²SCAN+rVV10", "program": "dft", "energy_above_hull_meV_per_atom": 30, "magnetic_order": "none"}, "notes_on_the_results": {"notes": ["Light that passes straight through the layers has indices of 2.081 and 2.157, which differ by 0.077.", "The remaining notes are on the crystal's structure and ground state.", "The crystal's relaxation began in space group P2_1 with 18 atoms in the primitive cell, and ended within 0.03 Å of the higher symmetry of space group P2_1/m."]}, "run_times": {"this_property": ["HSE06 single point (18 atoms, 18 k-points): 32 s on 16 vCPUs (Intel Xeon).", "HSE06 DFPT permittivity and Born charges with their ground state (18 atoms, 18 k-points, further k-points of its own for the field's response): 2.5 min on 16 vCPUs (Intel Xeon).", "Together these used 49 vCPU-minutes."]}}